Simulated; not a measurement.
{"formula": "Cs3Ce2BiTe6", "space_group": "C2/m", "property": "altermagnetism and spin splitting", "method": {"name": "r²SCAN+rVV10", "program": "dft", "known_error": "Its classing of a given order agreed with a second analysis for all 137 antiferromagnets in our tests, so it is as sure as the calculated order and structure."}, "notes": ["These values belong to the calculated collinear order, which may well not be the real one, and another order would have others.", "The values leave out spin–orbit coupling.", "The remaining notes are on the crystal's structure and ground state.", "r²SCAN leaves the 4f electron of trivalent Ce at the Fermi level, which can make an insulator a metal. A partly filled 4f shell has several states in r²SCAN, and a calculation can end in one that is up to 0.1 eV per atom above the lowest.", "With spin–orbit coupling a gap in r²SCAN+rVV10 is usually too narrow, so it needn't be nearer the real one than the gap without.", "r²SCAN+rVV10 can choose the wrong magnetic order, or give one to a crystal that really has none."], "caution": "The crystal's structure or ground state is in some doubt; see the notes after the results.", "values": {"is_altermagnet": false, "largest_spin_moment_within_a_sphere_μB": 1.05}, "structure": {"cell": {"a": 8.072, "b": 13.985, "c": 9.248, "beta": 106.93}, "sites": [["Cs", "2a", 0, 0, 0], ["Cs", "4g", 0, 0.332, 0], ["Ce", "4h", 0, 0.1665, 0.5], ["Bi", "2d", 0, 0.5, 0.5], ["Te", "4i", 0.2362, 0, 0.6966], ["Te", "8j", 0.23, 0.3353, 0.6958]], "relaxed_in": "r²SCAN+rVV10", "starting_structure": "a calculated one from the Alexandria database"}, "ground_state": {"method": "r²SCAN+rVV10", "program": "dft", "energy_above_hull_meV_per_atom": 6, "magnetic_order": "antiferromagnetic", "kind_of_order_is_decided_in_this_method": false}, "notes_on_the_results": {"notes": ["In the calculated order, spins are opposed in 2/3 of the Ce–Ce pairs at 4.66 Å. The real crystal's pattern can be another.", "It isn't an altermagnet, since a translation takes one spin's atoms to the other's, which makes the two spins' bands the same at every k-point. None of the orders that were searched is one.", "The remaining notes are on the crystal's structure and ground state.", "The magnetic order is undecided, since the lowest states are too close to rank with confidence.", "The ground state's band edges weren't searched for again with spin–orbit coupling, so its gap with that may be too wide.", "Beside the open 4f shell of trivalent Ce, the gap in r²SCAN+rVV10 usually opens at the 4f levels, and one of this size was typically a third of HSE06's in our tests."]}}